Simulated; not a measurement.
{"formula": "Tl5UTe4", "space_group": "C2/m", "property": "band gap", "method": {"name": "HSE06, without phonons or spin–orbit coupling", "program": "dft", "known_error": "In our tests HSE06 left no gap in two magnets that are measured to have one of about 1 eV or more."}, "notes": ["The calculation keeps the crystal's symmetry, so it could miss a gap that needs orbitals or charges to order, or atoms to pair.", "The remaining notes are on the crystal's structure and ground state.", "A partly filled 5f shell has several states in r²SCAN, and a calculation can end in one that is up to 0.1 eV per atom above the lowest, with another gap and another ranking of the magnetic orders. In our tests, r²SCAN's volumes for metals with moments on uranium ran from 4% too small to 7% too large.", "DFT can miss strong correlation in the 5f bands of uranium, so the real states at the Fermi level may be quite different.", "r²SCAN+rVV10 can give a metal moments that are too large, or that the real one lacks, and can choose the wrong order."], "caution": "The crystal's structure or ground state is in some doubt; see the notes after the results.", "values": {"band_gap_eV": 0.0}, "structure": {"cell": {"a": 18.084, "b": 4.564, "c": 9.093, "beta": 113.69}, "sites": [["Tl", "2a", 0, 0, 0], ["Tl", "4i", 0.2592, 0, 0.3706], ["Tl", "4i", 0.3645, 0, 1.0069], ["U", "2c", 0, 0, 0.5], ["Te", "4i", 0.1702, 0, 0.7836], ["Te", "4i", 0.4405, 0, 0.6671]], "relaxed_in": "r²SCAN+rVV10", "starting_structure": "a calculated one from the Alexandria database"}, "ground_state": {"method": "r²SCAN+rVV10", "program": "dft", "energy_above_hull_meV_per_atom": 32, "band_gap_eV": 0.0, "band_gap_with_spin_orbit_eV": 0.0, "magnetic_order": "antiferromagnetic"}, "notes_on_the_results": {"notes": ["The valence and conduction bands overlap, by at least 0.54 eV.", "The remaining notes are on the crystal's structure and ground state.", "The ground state's moments on uranium are the spins alone, without the orbital moments that spin–orbit coupling brings. The real moments on uranium, and their order, may be quite different, and in many such metals they vanish.", "Spin–orbit coupling takes the ground state's density of states at the Fermi level from 0.18 to 0.22 per eV per atom."]}, "run_times": {"this_property": ["HSE06 single point with band energies, 2 runs (20 atoms, 12 k-points, bands at 6 k-points, spin-polarised): 16 to 17 min each on 32 vCPUs (Intel Xeon).", "PBEsol+U single point, 2 runs (20 atoms, 5 k-points, spin-polarised): 32 s to 11 min each on 4 vCPUs (Intel Xeon).", "PBEsol+U search for the lowest filling of the orbitals (20 atoms, 5 k-points, spin-polarised, light settings): 7.3 min on 4 vCPUs (Intel Xeon).", "Together these used 19 vCPU-hours."]}}